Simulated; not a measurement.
{"formula": "Cd4ZnTe5", "space_group": "R3m", "property": "point defect", "of": {"defect": "interstitial H"}, "method": {"name": "DD-RSH-CAM supercell at one k-point, with the atoms held where r²SCAN+rVV10 left them after a search in PBEsol, and corrected for its size", "program": "VASP 6.6.1, with our DFT code for the band gap and the permittivities, and pydefect 0.10.1 for the correction", "known_error": "Hydrogen's levels were 0.13 eV from measured ones on average in eight semiconductors."}, "notes": ["Charges from +1 to −1 were calculated, in a supercell of 70 atoms whose images lie 12.0 Å apart. There, at one mean-value k-point, away from Γ, VASP relaxed eleven defect structures with PBEsol, and then, with r²SCAN+rVV10, the best at each charge that the defect held. A relaxation stops, often at its first step in the second functional, once it is predicted to gain under 4 meV more in the first or 8 meV in the second, and that gain is counted. One that runs out of steps may have up to 50 meV left. The size correction (after Kumagai and Oba) uses a static permittivity of 10.5 to 10.7 by axis.", "VASP then ran DD-RSH-CAM on four of the defect's structures and on the perfect cell, with the atoms held. Those are the states that were stable in r²SCAN or might become so, and the hybrid hasn't tested any other charge. The valence-band top is the perfect cell's highest level, moved by r²SCAN's step from its k-point to the true top, and the gap of 2.0 eV is DD-RSH-CAM's by our DFT code. These values leave out spin–orbit coupling, which narrows the ground state's gap by 0.26 eV. DD-RSH-CAM's share of exact exchange falls from 100% at short range to 13% at long range, which is the inverse of the crystal's electronic permittivity, and is half way between at 0.4 Å.", "Only its likeliest places were calculated, so a lower one may have been missed. Only the nearest neighbours are listed, so longer bonds may be left out.", "The remaining notes are on the crystal's structure and ground state.", "Without spin–orbit coupling, a narrow gap in r²SCAN+rVV10 of a compound of Sb, Te, Hg or Tl can be too wide as well as too narrow.", "With spin–orbit coupling a gap in r²SCAN+rVV10 is usually too narrow, so it needn't be nearer the real one than the gap without."], "values": {"host_band_gap_eV": 1.98, "stable_charges": [1, -1], "transition_levels": [{"charges": "+1/-1", "above_valence_band_eV": 1.28, "below_conduction_band_eV": 0.7}]}, "structure": {"cell": {"a": 4.543, "c": 55.94}, "sites": [["Cd", "3a", 0, 0, 0], ["Cd", "3a", 0, 0, 0.1969], ["Cd", "3a", 0, 0, 0.4015], ["Cd", "3a", 0, 0, 0.5985], ["Zn", "3a", 0, 0, 0.7997], ["Te", "3a", 0, 0, 0.1465], ["Te", "3a", 0, 0, 0.3512], ["Te", "3a", 0, 0, 0.5482], ["Te", "3a", 0, 0, 0.7526], ["Te", "3a", 0, 0, 0.9497]], "relaxed_in": "r²SCAN+rVV10", "starting_structure": "a calculated one from the Alexandria database"}, "ground_state": {"method": "r²SCAN+rVV10", "program": "our DFT code", "energy_above_hull_meV_per_atom": 14, "magnetic_order": "none"}, "notes_on_the_results": {"notes": ["As the Fermi level rises through the gap, the defect's charge goes from +1 to −1. (+1/−1) lies 1.28 eV above the valence-band top and 0.70 eV below the conduction-band bottom. It takes more than one electron at once (negative U), and there the charge 0 lies 0.55 eV higher.", "Counting from the valence-band top, the study from r²SCAN+rVV10's energies, in HSE06's gap of 1.6 eV, has (+1/−1) at 0.89 eV. That puts (+1/−1) 0.68 eV below HSE06's conduction-band bottom.", "At a charge of +1, it has 1 Te at 1.68 Å, and one Cd atom has moved 0.7 Å away from it. At a charge of −1, it has 1 Zn at 1.61 Å, and one Zn atom has moved 0.8 Å towards it."]}, "run_times": {"this_property": ["Our DFT code, r²SCAN DFPT permittivity and Born charges with their ground state (10 atoms, 100 k-points, 200-point k-mesh for the density and further k-points of its own for the field's response): 7.3 min on 4 vCPUs (Intel Xeon 6975P-C).", "Our DFT code, RPA@r²SCAN dielectric matrix at one q-point with its ground state (10 atoms, 4 k-points, 1,390 empty bands, 150 eV screening cutoff): 40 s on 16 vCPUs (AMD EPYC).", "Our DFT code, DD-RSH-CAM single point (10 atoms, 49 k-points): 84 s on 16 vCPUs (AMD EPYC).", "Our DFT code, r²SCAN single point, 2 runs (10 atoms): 5 s (25 k-points) and 25 s (128 k-points) on 4 vCPUs.", "Our DFT code, r²SCAN single point with band energies (10 atoms, 25 k-points, bands at 35 k-points): 5 s on 16 vCPUs (AMD EPYC).", "Our DFT code, r²SCAN single point with band energies, 2 runs (10 atoms): 9 s (64 k-points, bands at 4 k-points) and 12 s (25 k-points, bands at 7 k-points) on 4 vCPUs (Intel Xeon 6975P-C).", "Our DFT code, HSE06 single point with band energies (10 atoms, 49 k-points, bands at 1 k-point): 85 s on 16 vCPUs (AMD EPYC).", "Our DFT code, r²SCAN DFPT Γ-point phonons, permittivity and Born charges with their ground state (10 atoms, 100 k-points, 200-point k-mesh for the density and further k-points of its own for the field's response): 9 s on one H100 GPU.", "pydefect, finite-size charge corrections, 17 runs: 2 to 4 s each on 4 vCPUs, summing to 48 s.", "Its runs, timed or not, include those on the perfect crystal, and the semilocal search for the defect's structures."]}}